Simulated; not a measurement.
{"series": "Binding of L, with a charge of −2, to give Rh(III) with 1 × L, at a net charge of +1", "what_changes": "the ligand L", "about": "These values are gathered from the members' own records, and the series may have further members that aren't given here. A pair of members is compared in the methods that have both. The methods disagree on it if two put it in opposite orders, each by more than any stated margin, and it's otherwise too close to tell if one is within that margin. Signs are counted likewise. A percentage is null where the mean size is within the margin. Agreement between methods doesn't show that they're right.", "quantities": [{"quantity": "log₁₀ K of binding, with 12 outer waters", "methods_and_checks": ["Single points in def2-TZVPD and SMD water, with any CCSD(T) in a local approximation (DLPNO) and near its basis limit, on B3LYP-D4's structures and vibrations of the lowest forms that a learned potential proposed, at 25 °C. Any CCSD(T) has ωB97M-V's outer waters. All methods share their arrangements, which scatter by about 6 kJ/mol a solute, so small differences between members may be chance. Against 553 binding constants that were measured, or follow from measured constants, ωB97M-V's values with 12 outer waters were 2.5 powers of ten off on average (50% of their mean size), with a mean error of +1.8. The other methods' average misses were: PBE0-D3(BJ) 3.3, r²SCAN-D4 2.9, CCSD(T) 2.5 (on 131). Between like-charged cases that differ only in the ion or the ligand, the 2741 changes were off by 67% of their measured mean size, and 92% of the 1754 of a power of ten or more had the right sign. Within one oxidation state, the 2708 changes were off by 67% of their measured mean size, and 92% of the 1736 of a power of ten or more had the right sign. The check of ωB97M-V, whose marks were 2 powers of ten, 50% and 85%, was missed."], "members": [{"member": "malonate, as C₃H₂O₄²⁻", "note": "[Rh(H₂O)₆]³⁺ + C₃H₂O₄²⁻ ⇌ [Rh(C₃H₂O₄)(H₂O)₄]⁺ + 2 H₂O.", "ωB97M-V": 14.7, "PBE0-D3(BJ)": 16.1, "r²SCAN-D4": 16.3, "CCSD(T)": 19.4}, {"member": "oxalate, as C₂O₄²⁻", "note": "[Rh(H₂O)₆]³⁺ + C₂O₄²⁻ ⇌ [Rh(C₂O₄)(H₂O)₄]⁺ + 2 H₂O.", "ωB97M-V": 14.8, "PBE0-D3(BJ)": 15.5, "r²SCAN-D4": 16.2, "CCSD(T)": 20.2}, {"member": "sulfate, as SO₄²⁻", "note": "[Rh(H₂O)₆]³⁺ + SO₄²⁻ ⇌ [Rh(SO₄)(H₂O)₅]⁺ + H₂O.", "ωB97M-V": 6.7, "PBE0-D3(BJ)": 8.5, "r²SCAN-D4": 7.9, "CCSD(T)": 9.9}], "agreement": {"margin": 0.5, "all methods": {"on_each_member's_sign": {"agree": 3, "disagree": 0}, "on_each_pair's_order": {"agree": 2, "disagree": 1}}, "PBE0-D3(BJ) against ωB97M-V": {"on_each_member's_sign": {"agree": 3, "disagree": 0}, "on_each_pair's_order": {"agree": 2, "disagree": 0, "too_close_to_tell": 1}, "mean_difference": 1.3, "mean_absolute_difference_as_percent_of_the_mean_size": 10.8, "mean_absolute_difference_in_changes_between_members_as_percent_of_their_mean_size": 13.6}, "r²SCAN-D4 against ωB97M-V": {"on_each_member's_sign": {"agree": 3, "disagree": 0}, "on_each_pair's_order": {"agree": 2, "disagree": 0, "too_close_to_tell": 1}, "mean_difference": 1.4, "mean_absolute_difference_as_percent_of_the_mean_size": 11.6, "mean_absolute_difference_in_changes_between_members_as_percent_of_their_mean_size": 4.9}, "CCSD(T) against ωB97M-V": {"on_each_member's_sign": {"agree": 3, "disagree": 0}, "on_each_pair's_order": {"agree": 2, "disagree": 0, "too_close_to_tell": 1}, "mean_difference": 4.43, "mean_absolute_difference_as_percent_of_the_mean_size": 36.7, "mean_absolute_difference_in_changes_between_members_as_percent_of_their_mean_size": 27.2}}}, {"quantity": "log₁₀ K of binding, with no outer waters", "methods_and_checks": ["Single points in def2-TZVPD and SMD water, with any CCSD(T) in a local approximation (DLPNO) and near its basis limit, on B3LYP-D4's structures and vibrations of the lowest forms that a learned potential proposed, at 25 °C. Each species' form was chosen by ωB97M-V, allowing for outer waters, and so needn't be its lowest without them, or in another method. Against 553 binding constants that were measured, or follow from measured constants, ωB97M-V's values with no outer waters were 9.3 powers of ten off on average (185% of their mean size), with a mean error of +9.3. The other methods' average misses were: PBE0-D3(BJ) 10.0, r²SCAN-D4 10.1, LC-ωPBE-D3(BJ) 10.4, CCSD(T) 9.1 (on 188). Between like-charged cases that differ only in the ion or the ligand, the 2741 changes were off by 121% of their measured mean size, and 93% of the 1754 of a power of ten or more had the right sign. Within one oxidation state, the 2708 changes were off by 120% of their measured mean size, and 93% of the 1736 of a power of ten or more had the right sign. The check of ωB97M-V, whose marks were 2 powers of ten, 50% and 85%, was missed."], "members": [{"member": "malonate, as C₃H₂O₄²⁻", "note": "[Rh(H₂O)₆]³⁺ + C₃H₂O₄²⁻ ⇌ [Rh(C₃H₂O₄)(H₂O)₄]⁺ + 2 H₂O.", "ωB97M-V": 28.2, "PBE0-D3(BJ)": 29.5, "r²SCAN-D4": 30.8, "LC-ωPBE-D3(BJ)": 28.7, "CCSD(T)": 32.9}, {"member": "oxalate, as C₂O₄²⁻", "note": "[Rh(H₂O)₆]³⁺ + C₂O₄²⁻ ⇌ [Rh(C₂O₄)(H₂O)₄]⁺ + 2 H₂O.", "ωB97M-V": 27.9, "PBE0-D3(BJ)": 28.8, "r²SCAN-D4": 30.2, "LC-ωPBE-D3(BJ)": 28.2, "CCSD(T)": 33.3}, {"member": "sulfate, as SO₄²⁻", "note": "[Rh(H₂O)₆]³⁺ + SO₄²⁻ ⇌ [Rh(SO₄)(H₂O)₅]⁺ + H₂O.", "ωB97M-V": 20.0, "PBE0-D3(BJ)": 21.9, "r²SCAN-D4": 23.1, "LC-ωPBE-D3(BJ)": 20.2, "CCSD(T)": 23.2}], "agreement": {"margin": 0.5, "all methods": {"on_each_member's_sign": {"agree": 3, "disagree": 0}, "on_each_pair's_order": {"agree": 2, "disagree": 0, "too_close_to_tell": 1}}, "PBE0-D3(BJ) against ωB97M-V": {"on_each_member's_sign": {"agree": 3, "disagree": 0}, "on_each_pair's_order": {"agree": 2, "disagree": 0, "too_close_to_tell": 1}, "mean_difference": 1.37, "mean_absolute_difference_as_percent_of_the_mean_size": 5.4, "mean_absolute_difference_in_changes_between_members_as_percent_of_their_mean_size": 12.2}, "r²SCAN-D4 against ωB97M-V": {"on_each_member's_sign": {"agree": 3, "disagree": 0}, "on_each_pair's_order": {"agree": 2, "disagree": 0, "too_close_to_tell": 1}, "mean_difference": 2.67, "mean_absolute_difference_as_percent_of_the_mean_size": 10.5, "mean_absolute_difference_in_changes_between_members_as_percent_of_their_mean_size": 9.8}, "LC-ωPBE-D3(BJ) against ωB97M-V": {"on_each_member's_sign": {"agree": 3, "disagree": 0}, "on_each_pair's_order": {"agree": 2, "disagree": 0, "too_close_to_tell": 1}, "mean_difference": 0.333, "mean_absolute_difference_as_percent_of_the_mean_size": 1.3, "mean_absolute_difference_in_changes_between_members_as_percent_of_their_mean_size": 3.7}, "CCSD(T) against ωB97M-V": {"on_each_member's_sign": {"agree": 3, "disagree": 0}, "on_each_pair's_order": {"agree": 2, "disagree": 0, "too_close_to_tell": 1}, "mean_difference": 4.43, "mean_absolute_difference_as_percent_of_the_mean_size": 17.5, "mean_absolute_difference_in_changes_between_members_as_percent_of_their_mean_size": 26.8}}}, {"quantity": "the product's shortest bond from the centre to that ligand, in Å", "methods_and_checks": ["B3LYP-D4 in C-PCM water, with no outer waters. Each species' form was chosen by ωB97M-V, allowing for outer waters, and so needn't be its lowest without them, or in another method."], "members": [{"member": "malonate, as C₃H₂O₄²⁻", "note": "In [Rh(C₃H₂O₄)(H₂O)₄]⁺.", "B3LYP-D4": 1.982}, {"member": "oxalate, as C₂O₄²⁻", "note": "In [Rh(C₂O₄)(H₂O)₄]⁺.", "B3LYP-D4": 1.991}, {"member": "sulfate, as SO₄²⁻", "note": "In [Rh(SO₄)(H₂O)₅]⁺.", "B3LYP-D4": 2.011}]}]}